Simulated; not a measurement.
{"series": "A molecule breaks one of a surface atom's bonds (the etchant: H₂O; the surface: Ge(100)-(2×1), with one Br on each dimer atom; the site: 1; the bond: to Br; the atom's end groups: Br; the atom's bonds to the solid: 3)", "what_changes": "the proton's relay", "about": "These values are gathered from the members' own records, and the series may have further members that aren't given here. A pair of members is compared in the methods that have both. The methods disagree on it if two put it in opposite orders, each by more than any stated margin, and it's otherwise too close to tell if one is within that margin. Signs are counted likewise. A percentage is null where the mean size is within the margin. Agreement between methods doesn't show that they're right.", "quantities": [{"quantity": "the barrier from the lowest earlier minimum on the surface to the saddle, in eV", "methods_and_checks": ["Plane-wave PAW DFT on slabs in VASP 6.6.1, with no zero-point terms. A learned potential proposed the structures, r²SCAN+rVV10 converged them, and any other method is a single point on those. Where 17 saddles from the same search were set against experiments, mostly for small molecules on silicon and metals, r²SCAN+rVV10's energy from the gas was off by 0.38 eV on average (70% of their mean size), and too low in 16. Against seven measured activation energies of eliminations from silanes, halodisilanes and germanes in the gas, r²SCAN+rVV10 with zero-point terms was off by 0.18 eV on average (8%), and missed our mark on the changes between like reactions (0.28 eV off, or about 100% of their mean size). On those molecules ωB97M-V (7%) and CCSD(T) (5%) met our marks. The highest step of one atom's removal didn't predict the measured activation energies of eight whole etches of Si and SiO₂, and missed our mark. Three of those, all by halogens or their atoms, had a stage for which no path to a stable product was found, and the other five were off by 0.8 eV on average (about 80%). These checks, and any counts of repeated searches, are from calculations in our DFT code, another code. The quickest 26 of 28 steps that were searched afresh in both codes had the same sort of outcome, though in one a search found only a part of the path. Their r²SCAN+rVV10 barriers and other energies differed by a mean 0.018 eV (under 2%), and by at most 0.05 eV but for two reaction energies (0.13 and 0.28 eV), whose searches probably found different products. The other 2 weren't compared. RPBE has no dispersion term, so can put a state that dispersion binds, as it does a large adsorbed molecule, far too high. The methods' agreement is therefore also counted without it. A value “on a cluster” is a hybrid's on the slab, corrected to the named method on a cluster that is cut from it, and so isn't independent of that hybrid's."], "members": [{"member": "H₂O", "note": "Its own record lists a doubt. Its saddle is very loose, or another motion's.", "r²SCAN+rVV10": 1.07, "CCSD(T) on a cluster": 1.29, "HSE06-D3(BJ)": 1.15, "rev-vdW-DF2": 1.03, "RPBE": 0.85, "ωB97M-V on a cluster": 1.26}, {"member": "none", "r²SCAN+rVV10": 1.15, "CCSD(T) on a cluster": 1.31, "HSE06-D3(BJ)": 1.23, "rev-vdW-DF2": 1.08, "RPBE": 1.08, "ωB97M-V on a cluster": 1.29}], "agreement": {"margin": 0.03, "all methods but CCSD(T) on a cluster and RPBE and ωB97M-V on a cluster": {"on_each_member's_sign": {"agree": 2, "disagree": 0}, "on_each_pair's_order": {"agree": 1, "disagree": 0}}, "all methods": {"on_each_member's_sign": {"agree": 2, "disagree": 0}, "on_each_pair's_order": {"agree": 0, "disagree": 0, "too_close_to_tell": 1}}, "HSE06-D3(BJ) against r²SCAN+rVV10": {"on_each_member's_sign": {"agree": 2, "disagree": 0}, "on_each_pair's_order": {"agree": 1, "disagree": 0}, "mean_difference": 0.08, "mean_absolute_difference_as_percent_of_the_mean_size": 7.2, "mean_absolute_difference_in_changes_between_members_as_percent_of_their_mean_size": 0.0}, "rev-vdW-DF2 against r²SCAN+rVV10": {"on_each_member's_sign": {"agree": 2, "disagree": 0}, "on_each_pair's_order": {"agree": 1, "disagree": 0}, "mean_difference": -0.055, "mean_absolute_difference_as_percent_of_the_mean_size": 5.0, "mean_absolute_difference_in_changes_between_members_as_percent_of_their_mean_size": 37.5}, "CCSD(T) on a cluster against r²SCAN+rVV10": {"on_each_member's_sign": {"agree": 2, "disagree": 0}, "on_each_pair's_order": {"agree": 0, "disagree": 0, "too_close_to_tell": 1}, "mean_difference": 0.19, "mean_absolute_difference_as_percent_of_the_mean_size": 17.1, "mean_absolute_difference_in_changes_between_members_as_percent_of_their_mean_size": 75.0}, "RPBE against r²SCAN+rVV10": {"on_each_member's_sign": {"agree": 2, "disagree": 0}, "on_each_pair's_order": {"agree": 1, "disagree": 0}, "mean_difference": -0.145, "mean_absolute_difference_as_percent_of_the_mean_size": 13.1, "mean_absolute_difference_in_changes_between_members_as_percent_of_their_mean_size": 187.5}, "ωB97M-V on a cluster against r²SCAN+rVV10": {"on_each_member's_sign": {"agree": 2, "disagree": 0}, "on_each_pair's_order": {"agree": 0, "disagree": 0, "too_close_to_tell": 1}, "mean_difference": 0.165, "mean_absolute_difference_as_percent_of_the_mean_size": 14.9, "mean_absolute_difference_in_changes_between_members_as_percent_of_their_mean_size": 62.5}}}, {"quantity": "the largest rise on the whole way from the reactants to the products, any desorption included, in eV", "methods_and_checks": ["Plane-wave PAW DFT on slabs in VASP 6.6.1, with no zero-point terms. A learned potential proposed the structures, r²SCAN+rVV10 converged them, and any other method is a single point on those. Where 17 saddles from the same search were set against experiments, mostly for small molecules on silicon and metals, r²SCAN+rVV10's energy from the gas was off by 0.38 eV on average (70% of their mean size), and too low in 16. Against seven measured activation energies of eliminations from silanes, halodisilanes and germanes in the gas, r²SCAN+rVV10 with zero-point terms was off by 0.18 eV on average (8%), and missed our mark on the changes between like reactions (0.28 eV off, or about 100% of their mean size). On those molecules ωB97M-V (7%) and CCSD(T) (5%) met our marks. The highest step of one atom's removal didn't predict the measured activation energies of eight whole etches of Si and SiO₂, and missed our mark. Three of those, all by halogens or their atoms, had a stage for which no path to a stable product was found, and the other five were off by 0.8 eV on average (about 80%). These checks, and any counts of repeated searches, are from calculations in our DFT code, another code. The quickest 26 of 28 steps that were searched afresh in both codes had the same sort of outcome, though in one a search found only a part of the path. Their r²SCAN+rVV10 barriers and other energies differed by a mean 0.018 eV (under 2%), and by at most 0.05 eV but for two reaction energies (0.13 and 0.28 eV), whose searches probably found different products. The other 2 weren't compared. RPBE has no dispersion term, so can put a state that dispersion binds, as it does a large adsorbed molecule, far too high. The methods' agreement is therefore also counted without it. A value “on a cluster” is a hybrid's on the slab, corrected to the named method on a cluster that is cut from it, and so isn't independent of that hybrid's."], "members": [{"member": "H₂O", "note": "Its own record lists a doubt. It includes the relay's own desorption.", "r²SCAN+rVV10": 1.72, "CCSD(T) on a cluster": 1.61, "HSE06-D3(BJ)": 1.74, "rev-vdW-DF2": 1.63, "RPBE": 1.22, "ωB97M-V on a cluster": 1.69}, {"member": "none", "r²SCAN+rVV10": 1.21, "CCSD(T) on a cluster": 1.31, "HSE06-D3(BJ)": 1.3, "rev-vdW-DF2": 1.18, "RPBE": 1.25, "ωB97M-V on a cluster": 1.29}], "agreement": {"margin": 0.03, "all methods but CCSD(T) on a cluster and RPBE and ωB97M-V on a cluster": {"on_each_member's_sign": {"agree": 2, "disagree": 0}, "on_each_pair's_order": {"agree": 1, "disagree": 0}}, "all methods": {"on_each_member's_sign": {"agree": 2, "disagree": 0}, "on_each_pair's_order": {"agree": 0, "disagree": 0, "too_close_to_tell": 1}}, "HSE06-D3(BJ) against r²SCAN+rVV10": {"on_each_member's_sign": {"agree": 2, "disagree": 0}, "on_each_pair's_order": {"agree": 1, "disagree": 0}, "mean_difference": 0.055, "mean_absolute_difference_as_percent_of_the_mean_size": 3.8, "mean_absolute_difference_in_changes_between_members_as_percent_of_their_mean_size": 13.7}, "rev-vdW-DF2 against r²SCAN+rVV10": {"on_each_member's_sign": {"agree": 2, "disagree": 0}, "on_each_pair's_order": {"agree": 1, "disagree": 0}, "mean_difference": -0.06, "mean_absolute_difference_as_percent_of_the_mean_size": 4.1, "mean_absolute_difference_in_changes_between_members_as_percent_of_their_mean_size": 11.8}, "CCSD(T) on a cluster against r²SCAN+rVV10": {"on_each_member's_sign": {"agree": 2, "disagree": 0}, "on_each_pair's_order": {"agree": 1, "disagree": 0}, "mean_difference": -0.005, "mean_absolute_difference_as_percent_of_the_mean_size": 7.2, "mean_absolute_difference_in_changes_between_members_as_percent_of_their_mean_size": 41.2}, "RPBE against r²SCAN+rVV10": {"on_each_member's_sign": {"agree": 2, "disagree": 0}, "on_each_pair's_order": {"agree": 0, "disagree": 0, "too_close_to_tell": 1}, "mean_difference": -0.23, "mean_absolute_difference_as_percent_of_the_mean_size": 18.4, "mean_absolute_difference_in_changes_between_members_as_percent_of_their_mean_size": 105.9}, "ωB97M-V on a cluster against r²SCAN+rVV10": {"on_each_member's_sign": {"agree": 2, "disagree": 0}, "on_each_pair's_order": {"agree": 1, "disagree": 0}, "mean_difference": 0.025, "mean_absolute_difference_as_percent_of_the_mean_size": 3.8, "mean_absolute_difference_in_changes_between_members_as_percent_of_their_mean_size": 21.6}}}, {"quantity": "the saddle's energy from the gas, in eV", "methods_and_checks": ["Plane-wave PAW DFT on slabs in VASP 6.6.1, with no zero-point terms. A learned potential proposed the structures, r²SCAN+rVV10 converged them, and any other method is a single point on those. Where 17 saddles from the same search were set against experiments, mostly for small molecules on silicon and metals, r²SCAN+rVV10's energy from the gas was off by 0.38 eV on average (70% of their mean size), and too low in 16. Against seven measured activation energies of eliminations from silanes, halodisilanes and germanes in the gas, r²SCAN+rVV10 with zero-point terms was off by 0.18 eV on average (8%), and missed our mark on the changes between like reactions (0.28 eV off, or about 100% of their mean size). On those molecules ωB97M-V (7%) and CCSD(T) (5%) met our marks. The highest step of one atom's removal didn't predict the measured activation energies of eight whole etches of Si and SiO₂, and missed our mark. Three of those, all by halogens or their atoms, had a stage for which no path to a stable product was found, and the other five were off by 0.8 eV on average (about 80%). These checks, and any counts of repeated searches, are from calculations in our DFT code, another code. The quickest 26 of 28 steps that were searched afresh in both codes had the same sort of outcome, though in one a search found only a part of the path. Their r²SCAN+rVV10 barriers and other energies differed by a mean 0.018 eV (under 2%), and by at most 0.05 eV but for two reaction energies (0.13 and 0.28 eV), whose searches probably found different products. The other 2 weren't compared. RPBE has no dispersion term, so can put a state that dispersion binds, as it does a large adsorbed molecule, far too high. The methods' agreement is therefore also counted without it. A value “on a cluster” is a hybrid's on the slab, corrected to the named method on a cluster that is cut from it, and so isn't independent of that hybrid's."], "members": [{"member": "H₂O", "note": "Its own record lists a doubt. Its saddle is very loose, or another motion's.", "r²SCAN+rVV10": 0.06, "CCSD(T) on a cluster": 0.46, "HSE06-D3(BJ)": 0.3, "rev-vdW-DF2": 0.14, "RPBE": 1.22, "ωB97M-V on a cluster": 0.37}, {"member": "none", "r²SCAN+rVV10": 0.64, "CCSD(T) on a cluster": 0.89, "HSE06-D3(BJ)": 0.8, "rev-vdW-DF2": 0.62, "RPBE": 1.25, "ωB97M-V on a cluster": 0.83}], "agreement": {"margin": 0.03, "all methods but CCSD(T) on a cluster and RPBE and ωB97M-V on a cluster": {"on_each_member's_sign": {"agree": 2, "disagree": 0}, "on_each_pair's_order": {"agree": 1, "disagree": 0}}, "all methods": {"on_each_member's_sign": {"agree": 2, "disagree": 0}, "on_each_pair's_order": {"agree": 0, "disagree": 0, "too_close_to_tell": 1}}, "HSE06-D3(BJ) against r²SCAN+rVV10": {"on_each_member's_sign": {"agree": 2, "disagree": 0}, "on_each_pair's_order": {"agree": 1, "disagree": 0}, "mean_difference": 0.2, "mean_absolute_difference_as_percent_of_the_mean_size": 57.1, "mean_absolute_difference_in_changes_between_members_as_percent_of_their_mean_size": 13.8}, "rev-vdW-DF2 against r²SCAN+rVV10": {"on_each_member's_sign": {"agree": 2, "disagree": 0}, "on_each_pair's_order": {"agree": 1, "disagree": 0}, "mean_difference": 0.03, "mean_absolute_difference_as_percent_of_the_mean_size": 14.3, "mean_absolute_difference_in_changes_between_members_as_percent_of_their_mean_size": 17.2}, "CCSD(T) on a cluster against r²SCAN+rVV10": {"on_each_member's_sign": {"agree": 2, "disagree": 0}, "on_each_pair's_order": {"agree": 1, "disagree": 0}, "mean_difference": 0.325, "mean_absolute_difference_as_percent_of_the_mean_size": 92.9, "mean_absolute_difference_in_changes_between_members_as_percent_of_their_mean_size": 25.9}, "RPBE against r²SCAN+rVV10": {"on_each_member's_sign": {"agree": 2, "disagree": 0}, "on_each_pair's_order": {"agree": 0, "disagree": 0, "too_close_to_tell": 1}, "mean_difference": 0.885, "mean_absolute_difference_as_percent_of_the_mean_size": 252.9, "mean_absolute_difference_in_changes_between_members_as_percent_of_their_mean_size": 94.8}, "ωB97M-V on a cluster against r²SCAN+rVV10": {"on_each_member's_sign": {"agree": 2, "disagree": 0}, "on_each_pair's_order": {"agree": 1, "disagree": 0}, "mean_difference": 0.25, "mean_absolute_difference_as_percent_of_the_mean_size": 71.4, "mean_absolute_difference_in_changes_between_members_as_percent_of_their_mean_size": 20.7}}}, {"quantity": "the adsorption energy, in eV", "methods_and_checks": ["Plane-wave PAW DFT on slabs in VASP 6.6.1, with no zero-point terms. A learned potential proposed the structures, r²SCAN+rVV10 converged them, and any other method is a single point on those. Where 17 saddles from the same search were set against experiments, mostly for small molecules on silicon and metals, r²SCAN+rVV10's energy from the gas was off by 0.38 eV on average (70% of their mean size), and too low in 16. Against seven measured activation energies of eliminations from silanes, halodisilanes and germanes in the gas, r²SCAN+rVV10 with zero-point terms was off by 0.18 eV on average (8%), and missed our mark on the changes between like reactions (0.28 eV off, or about 100% of their mean size). On those molecules ωB97M-V (7%) and CCSD(T) (5%) met our marks. The highest step of one atom's removal didn't predict the measured activation energies of eight whole etches of Si and SiO₂, and missed our mark. Three of those, all by halogens or their atoms, had a stage for which no path to a stable product was found, and the other five were off by 0.8 eV on average (about 80%). These checks, and any counts of repeated searches, are from calculations in our DFT code, another code. The quickest 26 of 28 steps that were searched afresh in both codes had the same sort of outcome, though in one a search found only a part of the path. Their r²SCAN+rVV10 barriers and other energies differed by a mean 0.018 eV (under 2%), and by at most 0.05 eV but for two reaction energies (0.13 and 0.28 eV), whose searches probably found different products. The other 2 weren't compared. RPBE has no dispersion term, so can put a state that dispersion binds, as it does a large adsorbed molecule, far too high. The methods' agreement is therefore also counted without it. A value “on a cluster” is a hybrid's on the slab, corrected to the named method on a cluster that is cut from it, and so isn't independent of that hybrid's."], "members": [{"member": "H₂O", "note": "Its own record lists a doubt.", "r²SCAN+rVV10": -1.01, "CCSD(T) on a cluster": -0.83, "HSE06-D3(BJ)": -0.85, "rev-vdW-DF2": -0.89, "RPBE": 0.37, "ωB97M-V on a cluster": -0.9}, {"member": "none", "r²SCAN+rVV10": -0.52, "CCSD(T) on a cluster": -0.42, "HSE06-D3(BJ)": -0.44, "rev-vdW-DF2": -0.46, "RPBE": 0.17, "ωB97M-V on a cluster": -0.46}], "agreement": {"margin": 0.03, "all methods but CCSD(T) on a cluster and RPBE and ωB97M-V on a cluster": {"on_each_member's_sign": {"agree": 2, "disagree": 0}, "on_each_pair's_order": {"agree": 1, "disagree": 0}}, "all methods": {"on_each_member's_sign": {"agree": 0, "disagree": 2}, "on_each_pair's_order": {"agree": 0, "disagree": 1}}, "HSE06-D3(BJ) against r²SCAN+rVV10": {"on_each_member's_sign": {"agree": 2, "disagree": 0}, "on_each_pair's_order": {"agree": 1, "disagree": 0}, "mean_difference": 0.12, "mean_absolute_difference_as_percent_of_the_mean_size": 15.7, "mean_absolute_difference_in_changes_between_members_as_percent_of_their_mean_size": 16.3}, "rev-vdW-DF2 against r²SCAN+rVV10": {"on_each_member's_sign": {"agree": 2, "disagree": 0}, "on_each_pair's_order": {"agree": 1, "disagree": 0}, "mean_difference": 0.09, "mean_absolute_difference_as_percent_of_the_mean_size": 11.8, "mean_absolute_difference_in_changes_between_members_as_percent_of_their_mean_size": 12.2}, "CCSD(T) on a cluster against r²SCAN+rVV10": {"on_each_member's_sign": {"agree": 2, "disagree": 0}, "on_each_pair's_order": {"agree": 1, "disagree": 0}, "mean_difference": 0.14, "mean_absolute_difference_as_percent_of_the_mean_size": 18.3, "mean_absolute_difference_in_changes_between_members_as_percent_of_their_mean_size": 16.3}, "RPBE against r²SCAN+rVV10": {"on_each_member's_sign": {"agree": 0, "disagree": 2}, "on_each_pair's_order": {"agree": 0, "disagree": 1}, "mean_difference": 1.03, "mean_absolute_difference_as_percent_of_the_mean_size": 135.3, "mean_absolute_difference_in_changes_between_members_as_percent_of_their_mean_size": 140.8}, "ωB97M-V on a cluster against r²SCAN+rVV10": {"on_each_member's_sign": {"agree": 2, "disagree": 0}, "on_each_pair's_order": {"agree": 1, "disagree": 0}, "mean_difference": 0.085, "mean_absolute_difference_as_percent_of_the_mean_size": 11.1, "mean_absolute_difference_in_changes_between_members_as_percent_of_their_mean_size": 10.2}}}, {"quantity": "the reaction energy, in eV", "methods_and_checks": ["Plane-wave PAW DFT on slabs in VASP 6.6.1, with no zero-point terms. A learned potential proposed the structures, r²SCAN+rVV10 converged them, and any other method is a single point on those. Where 17 saddles from the same search were set against experiments, mostly for small molecules on silicon and metals, r²SCAN+rVV10's energy from the gas was off by 0.38 eV on average (70% of their mean size), and too low in 16. Against seven measured activation energies of eliminations from silanes, halodisilanes and germanes in the gas, r²SCAN+rVV10 with zero-point terms was off by 0.18 eV on average (8%), and missed our mark on the changes between like reactions (0.28 eV off, or about 100% of their mean size). On those molecules ωB97M-V (7%) and CCSD(T) (5%) met our marks. The highest step of one atom's removal didn't predict the measured activation energies of eight whole etches of Si and SiO₂, and missed our mark. Three of those, all by halogens or their atoms, had a stage for which no path to a stable product was found, and the other five were off by 0.8 eV on average (about 80%). These checks, and any counts of repeated searches, are from calculations in our DFT code, another code. The quickest 26 of 28 steps that were searched afresh in both codes had the same sort of outcome, though in one a search found only a part of the path. Their r²SCAN+rVV10 barriers and other energies differed by a mean 0.018 eV (under 2%), and by at most 0.05 eV but for two reaction energies (0.13 and 0.28 eV), whose searches probably found different products. The other 2 weren't compared. RPBE has no dispersion term, so can put a state that dispersion binds, as it does a large adsorbed molecule, far too high. The methods' agreement is therefore also counted without it. A value “on a cluster” is a hybrid's on the slab, corrected to the named method on a cluster that is cut from it, and so isn't independent of that hybrid's. A relay comes back unchanged, so it can't change this energy. Any differences here only show which forms of the surface and the product each case's search found."], "members": [{"member": "H₂O", "note": "Its own record lists a doubt.", "r²SCAN+rVV10": 0.71, "CCSD(T) on a cluster": 0.78, "HSE06-D3(BJ)": 0.88, "rev-vdW-DF2": 0.74, "RPBE": 0.56, "ωB97M-V on a cluster": 0.79}, {"member": "none", "r²SCAN+rVV10": 0.7, "CCSD(T) on a cluster": 0.76, "HSE06-D3(BJ)": 0.86, "rev-vdW-DF2": 0.72, "RPBE": 0.54, "ωB97M-V on a cluster": 0.78}], "agreement": {"margin": 0.03, "all methods but CCSD(T) on a cluster and RPBE and ωB97M-V on a cluster": {"on_each_member's_sign": {"agree": 2, "disagree": 0}, "on_each_pair's_order": {"agree": 0, "disagree": 0, "too_close_to_tell": 1}}, "all methods": {"on_each_member's_sign": {"agree": 2, "disagree": 0}, "on_each_pair's_order": {"agree": 0, "disagree": 0, "too_close_to_tell": 1}}, "HSE06-D3(BJ) against r²SCAN+rVV10": {"on_each_member's_sign": {"agree": 2, "disagree": 0}, "on_each_pair's_order": {"agree": 0, "disagree": 0, "too_close_to_tell": 1}, "mean_difference": 0.165, "mean_absolute_difference_as_percent_of_the_mean_size": 23.4, "mean_absolute_difference_in_changes_between_members_as_percent_of_their_mean_size": null}, "rev-vdW-DF2 against r²SCAN+rVV10": {"on_each_member's_sign": {"agree": 2, "disagree": 0}, "on_each_pair's_order": {"agree": 0, "disagree": 0, "too_close_to_tell": 1}, "mean_difference": 0.025, "mean_absolute_difference_as_percent_of_the_mean_size": 3.5, "mean_absolute_difference_in_changes_between_members_as_percent_of_their_mean_size": null}, "CCSD(T) on a cluster against r²SCAN+rVV10": {"on_each_member's_sign": {"agree": 2, "disagree": 0}, "on_each_pair's_order": {"agree": 0, "disagree": 0, "too_close_to_tell": 1}, "mean_difference": 0.065, "mean_absolute_difference_as_percent_of_the_mean_size": 9.2, "mean_absolute_difference_in_changes_between_members_as_percent_of_their_mean_size": null}, "RPBE against r²SCAN+rVV10": {"on_each_member's_sign": {"agree": 2, "disagree": 0}, "on_each_pair's_order": {"agree": 0, "disagree": 0, "too_close_to_tell": 1}, "mean_difference": -0.155, "mean_absolute_difference_as_percent_of_the_mean_size": 22.0, "mean_absolute_difference_in_changes_between_members_as_percent_of_their_mean_size": null}, "ωB97M-V on a cluster against r²SCAN+rVV10": {"on_each_member's_sign": {"agree": 2, "disagree": 0}, "on_each_pair's_order": {"agree": 0, "disagree": 0, "too_close_to_tell": 1}, "mean_difference": 0.08, "mean_absolute_difference_as_percent_of_the_mean_size": 11.3, "mean_absolute_difference_in_changes_between_members_as_percent_of_their_mean_size": null}}}]}